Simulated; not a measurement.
{"formula": "K2SnTe2S", "space_group": "C2/m", "property": "Bader charges", "method": {"name": "r²SCAN+rVV10, with Bader's analysis of the density", "program": "our DFT code", "known_error": "In our tests on over 100 crystals, our DFT code's and VASP's mean charges of an element differed by 0.01 e in the median, and by about 0.3 e at most, in perchlorates, where our DFT code's match a calculation with all the electrons."}, "notes": ["Sites are numbered by element in the order of the structure's list, and are given only where an element's atoms differ by 0.05 e or more.", "A Bader charge is not an oxidation state: in a salt it's usually smaller, and in an alloy it also counts how the atoms share the space.", "Our own script averages the atoms' charges, and gives any maximum of the density on a bond between two like atoms of a non-metal or metalloid to those atoms.", "The values leave out spin–orbit coupling.", "The remaining notes are on the crystal's structure and ground state.", "Without spin–orbit coupling, a narrow gap in r²SCAN+rVV10 of a compound of Sb, Te, Hg or Tl can be too wide as well as too narrow."], "values": {"mean_charges_e": {"K": 0.83, "Sn": 0.99, "Te": -0.76, "S": -1.13}, "charges_of_unlike_sites_e": {"Te1": -0.67, "Te2": -0.85}, "mean_basin_volumes_Å3": {"K": 24.1, "Sn": 23.9, "Te": 53.0, "S": 44.6}}, "structure": {"cell": {"a": 14.539, "b": 7.586, "c": 9.538, "beta": 121.13}, "sites": [["K", "4i", 0.1073, 0, 0.3925], ["K", "4i", 0.3741, 0, 0.2315], ["Sn", "4i", 0.3614, 0, 0.8022], ["Te", "4g", 0, 0.2308, 0], ["Te", "4i", 0.1768, 0, 0.8036], ["S", "4i", 0.3607, 0, 0.5539]], "relaxed_in": "r²SCAN+rVV10", "starting_structure": "a calculated one, made by putting other elements into a structure from the Materials Project or the Crystallography Open Database and relaxing it with the learned potential PET-OMat"}, "ground_state": {"method": "r²SCAN+rVV10", "program": "our DFT code", "energy_above_hull_meV_per_atom": 69, "magnetic_order": "none"}, "run_times": {"this_property": ["Our DFT code, r²SCAN+rVV10 single point with Bader charges (12 atoms, 96 k-points): 21 s on 16 vCPUs (Intel Xeon)."]}}